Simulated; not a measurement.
{"formula": "GaAlP2", "space_group": "I-42d", "property": "point defect", "of": {"defect": "interstitial Al"}, "method": {"name": "r²SCAN supercell at one k-point, searched from several starting structures in PBEsol, corrected for its size, and set against HSE06's band edges", "program": "VASP 6.6.1, with our DFT code for the band edges and the permittivity, and pydefect 0.10.1 for the correction", "known_error": "This sort of defect wasn't checked systematically, but donors' levels deeper than 0.1 eV were 0.4 eV from measured ones on average, and anion vacancies' 0.6 eV; formation energies were 0.5 eV off for Schottky and Frenkel pairs, nearly all in halides, and a like calculation of neutral oxygen vacancies was 0.8 eV off."}, "notes": ["The remaining notes are on the crystal's structure and ground state.", "The gap in r²SCAN is typically 20 to 30% too narrow, by our tests."], "caution": "Some of these results are doubtful; see the notes after them.", "values": {"host_band_gap_eV": 2.28, "stable_charges": [3, 1, 0], "transition_levels": [{"charges": "+3/+1", "above_valence_band_eV": 0.72, "below_conduction_band_eV": 1.57}, {"charges": "+1/0", "above_valence_band_eV": 2.24, "below_conduction_band_eV": 0.05, "kind": "shallow donor"}], "formation_energy_with_fermi_level_at_valence_band_top_eV": {"+3": 0.41, "+2": 1.28, "+1": 1.84, "0": 4.08}, "formation_energy_with_fermi_level_in_mid_gap_eV": 2.98, "growth_for_these_energies": {"favours_the_defect": "most", "chemical_potentials_from_elements_at_0_K_eV": {"Al": -0.44}, "in_equilibrium_with": ["elemental Ga", "solid AlP from the Materials Project", "solid GaP from the Materials Project"]}, "opposite_growth": {"chemical_potentials_from_elements_at_0_K_eV": {"Al": -1.49}, "in_equilibrium_with": ["elemental P", "solid AlP from the Materials Project"], "adds_to_formation_energy_eV": 1.05}, "capture_of_a_carrier": {"charge_before": 3, "captures": "electron", "zero_phonon_line_eV": 1.41, "relaxation_energy_eV": 0.08, "mean_phonon_energy_meV": null, "huang_rhys_factor": null, "classical_barrier_to_nonradiative_capture_eV": null, "emission_peak_if_radiative_eV": 1.33, "emission_width_at_300_K_eV": 0.15}}, "structure": {"cell": {"a": 5.465, "c": 10.935}, "sites": [["Ga", "4a", 0, 0, 0], ["Al", "4b", 0, 0, 0.5], ["P", "8d", 0.2496, 0.25, 0.125]], "relaxed_in": "r²SCAN", "starting_structure": "a calculated one from the Alexandria database"}, "ground_state": {"method": "r²SCAN", "program": "our DFT code", "energy_above_hull_meV_per_atom": 4, "magnetic_order": "none"}, "notes_on_the_results": {"notes": ["Charges from +3 to −1 were calculated, in a supercell of 48 atoms whose images lie 10.2 Å apart. There, at one mean-value k-point, away from Γ, VASP relaxed 19 defect structures with PBEsol, and then, with r²SCAN, the best at each charge that the defect held. A relaxation stops, often at its first step in the second functional, once it is predicted to gain under 4 meV more in the first or 8 meV in the second, and that gain is counted. One that runs out of steps may have up to 50 meV left. The size correction (after Kumagai and Oba) uses a static permittivity of 10.4.", "Aligned by the mean electrostatic potential, HSE06's valence-band top lies 0.29 eV below r²SCAN's, and its conduction-band bottom 0.08 eV above r²SCAN's, whose gap is 1.92 eV with the supercell's settings. Unless it is said below, a deep level stays put while those edges move, so its depth changes by that edge's shift.", "The level (+3/+1) takes more than one electron at once (negative U), and there the charge +2 lies 0.15 eV higher. The level (+1/0) is shallow: no deeper state of its electron was found by a search that began in PBEsol, and a hydrogen-like model with a calculated band mass of 0.36 free-electron masses binds it by roughly 0.046 eV.", "At a charge of +3, it has 4 P at 2.35 Å. At a charge of +1, it has 4 P at 2.31 to 2.45 Å and 1 Ga at 2.55 Å, and one Ga atom has moved 2.4 Å away from it.", "These energies put the crystal 4 meV per atom above its competing phases of other formulas, which is within the functional's error, so it is taken as level with them, which narrows the chemical potentials' range or fixes them. From its element at 0 K, whatever else that would form, it costs 0.44 eV less.", "At a charge of +3 the defect can capture an electron from the conduction-band bottom, which frees 1.41 eV. The atoms then move, and give 0.08 eV to phonons, so the emission peaks at 1.33 eV. Of that relaxation, 0.03 eV is the correction for the cell's size, mostly for the ions' polarisation beyond it. The motion and its forces are only those within the cell. They relax too little within the cell for the phonons' energy to be told from noise, but by a classical estimate the band is 0.15 eV wide at half its height at 300 K. As it came, that energy is 40 meV, for a Huang–Rhys factor of 2.0, which is only for information. The two states' parabolas cross 5.6 eV up, which is the classical barrier to capture without light. Any error in HSE06's gap passes into these energies. This capture is at the level (+3/+2), 0.87 eV above the valence-band top and 1.41 eV below the conduction-band bottom. That isn't among the levels above, since the state at a charge of +2 misses being stable by 0.15 eV where it comes nearest. In that state, with one unpaired electron and 56% of the atoms' spin on one Al and two Ga, it has 4 P at 2.38 Å, 3 Al at 2.86 Å and 3 Ga at 2.87 Å. With so little relaxation the barrier can't be told from noise either. In our tests in GaN, this method's emission peaks were 0.15 to 0.9 eV too low.", "At charges of +3 and +1, five of the structures began with this Al exchanged with a nearby Ga. Low-lying results were relaxed at neighbouring charges too. The promising ones were relaxed with r²SCAN too, and were to count only where they lay over 0.05 eV below the best other structure. In VASP's runs with r²SCAN, those led to a lower structure than the rest of the search did, by 0.82 eV at +1. At +1 this Al has taken the place of one Ga, and lies 0.17 Å from that site. So the defect is there really Al on Ga's site, with an interstitial Ga 2.55 Å away. At +1 that Ga has 1 Ga at 2.55 Å, 3 Al at 2.55 Å and 6 P at 2.67 to 2.82 Å. No barrier between the forms was calculated, so a higher one may persist, with other levels. With a shallow or a trapped carrier, the defect keeps the form that it has at the charge which binds that carrier. Not every stable charge has that form, and a level between two forms holds only in equilibrium, since the atoms have to change places. Once this Al has the site of one Ga, and that atom lies about 4.3 Å away or more, the two are taken as separate defects, and aren't counted here. Those may together cost less.", "The size correction reaches 2.1 eV, so the energy at a charge of +3 is less sure. Each charge's spin was chosen at a k-point that splits degenerate levels, and in PBEsol unless another came close there, so a higher one may be the true one. Only its likeliest places were calculated, so a lower one may have been missed. Only the nearest neighbours are listed, so longer bonds may be left out.", "Another form of this crystal is 1 meV per atom lower, so this one may be unstable to a distortion that this supercell can't hold."]}, "run_times": {"this_property": ["Our DFT code, r²SCAN single point (8 atoms, 75 k-points): 6 s on 4 vCPUs (AMD EPYC).", "Our DFT code, HSE06 single point with band energies (8 atoms, 75 k-points, bands at 3 k-points): 28 s on 16 vCPUs (AMD EPYC).", "Our DFT code, r²SCAN single point with band energies (8 atoms, 147 k-points, bands at 4 k-points): 9 s on 4 vCPUs (AMD EPYC).", "Our DFT code, r²SCAN DFPT Γ-point phonons, permittivity and Born charges with their ground state (8 atoms, 5×5×5 k-mesh, further k-points of its own for the field's response): 27 s on 16 vCPUs (AMD EPYC).", "pydefect, finite-size charge corrections, 23 runs: 2 to 4 s each on 4 vCPUs (AMD EPYC), summing to 57 s.", "Its runs, timed or not, include those on the perfect crystal, and any on an element, but not those behind its hull of competing phases."]}}